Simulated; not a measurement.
{"material": "amorphous Y₂O₃ on monolayer WSe₂", "family": "amorphous insulators on monolayer channels", "design": {"channel": "WSe2", "host": "Y", "guest": null, "share": 0.2, "nitrogen": 0}, "what": "one periodic stack of amorphous Y₂O₃ and monolayer WSe₂, with two interfaces", "formula": "W12Y46H8O73Se24", "method": "A stack is periodic, with one perfect trigonal prismatic sheet of 12 formula units between the two faces of a film of the insulator. The film was melted and quenched alone by the learned potential PET-MAD, with every mass set to 25 u, and four hydrogens on each face, which extra anions balance (two H₂O in an oxide). Restraints kept it within 21 Å, the anions apart, and each hydrogen on an anion near its face. That potential, with D3's dispersion, laid the sheet on the film and set the stack's height. Then r²SCAN+rVV10 relaxed its atoms for up to about eight steps at Γ, and r²SCAN at one other k-point lined up the sheet and the film's middle by the potentials at their atoms. The insulator's edges are medians over 6 cells of the glass alone, which PET-MAD quenched and r²SCAN relaxed. They are from PBE0 with 1/ε∞ of exact exchange, in one snapshot of PET-MAD's zero-point and 300 K vibrations. The sheet is cut from the 2H crystal, as r²SCAN+rVV10 relaxes that. Its edges are the free sheet's in HSE06, each moved as spin–orbit coupling moves r²SCAN's. The code is our DFT code, but for the crystal, the spin–orbit shifts and the glass's ε∞, which are VASP's.", "check_against_measurements": {"summary": "This method failed its check, against 20 barriers for holes by photoemission on MoS₂ and WS₂ of one or more layers. A change of insulator was 1.31 eV off (root mean square), where 0.5 was allowed and predicting no change gives 1.28. The values were 1.0 eV off, and the worst, one each of TiO₂ and ZnO, 2.5 eV. Three changes of channel on silica were 0.95 eV off, against 0.57. Six conduction edges by internal photoemission were from 0.4 eV too low to 1.4 eV too high. These figures are from before hydrogen was tethered to the anions in the melt. The channel's gap, which the barrier for electrons subtracts, is unchecked, as are the density, the permittivity and the bonds.", "properties": {}}, "caveats": ["The barriers rest on the dipoles of the film's faces, which the potential and the assumed amount of hydrogen set, and the standard errors leave that out. The potential feels no long-range field, and nothing keeps a film unpolarised. So a stack's barriers are for the film's middle, between faces whose own can differ by 2 eV. An insulator that is grown on a sheet may meet it quite differently, and its screening of the sheet's gap isn't included.", "A stack has a gap if r²SCAN gives it over 0.3 eV at its one k-point. The others are averaged in, and the mean is unsound if they are the majority.", "By our own rule, a cell is partly crystallised if its cations' strongest Bragg peak is over half a perfect crystal's. Glassy ones have 0.15 to 0.4 of it, and some lie between.", "The hybrid's gaps of these glasses can miss those of real films by about 2 eV either way. Silica's is 9.9 eV against a measured 8.9 (Afanas'ev and Stesmans, 2000).", "The quick quench leaves defects in some films, such as molecules of water, or silicon with under four anions."], "this_stack": {"electron_barrier_ev": 2.272, "hole_barrier_ev": 1.43, "r2scan_gap_at_one_k_point_ev": 1.831}, "mean_of_all_stacks": {"electron_barrier_ev": 2.55, "hole_barrier_ev": 1.151, "percent_with_a_gap": 100.0}, "partly_crystallised": false, "strongest_bragg_peak_of_the_cations": 0.314, "closest_pair_across_without_hydrogen": {"atoms": "Se–O", "angstrom": 2.8}, "hydrogens_on_no_anion": 0, "quench_ps": 14.4, "structure_from_learned_potential": {"lattice_angstrom": [[11.424, 0.0, 0.0], [-5.712, 9.894, 0.0], [0.0, 0.0, 24.869]], "sites_fractional": [["W", 0.1709, 0.6576, 0.0678], ["Se", 0.8357, 0.3245, 0.0014], ["Se", 0.8367, 0.3251, 0.1338], ["W", 0.3384, 0.9934, 0.0674], ["Se", 0.0067, 0.659, 0.0011], ["Se", 0.0044, 0.6593, 0.1347], ["W", 0.1701, 0.1594, 0.0681], ["Se", 0.8373, 0.8249, 0.0008], ["Se", 0.8378, 0.8257, 0.1338], ["W", 0.3359, 0.4917, 0.0684], ["Se", 0.0043, 0.1588, 0.0003], ["Se", 0.0028, 0.1608, 0.1332], ["W", 0.505, 0.8264, 0.068], ["Se", 0.1718, 0.4926, 0.0003], ["Se", 0.169, 0.491, 0.1352], ["W", 0.5017, 0.3232, 0.0686], ["Se", 0.1705, 0.9926, 0.0007], ["Se", 0.1706, 0.9919, 0.1341], ["W", 0.6705, 0.6596, 0.0683], ["Se", 0.3357, 0.3241, 0.0021], ["Se", 0.3365, 0.3256, 0.1356], ["W", 0.8366, 0.9925, 0.0671], ["Se", 0.5038, 0.6593, 0.002], ["Se", 0.5033, 0.6585, 0.1353], ["W", 0.6686, 0.1573, 0.0674], ["Se", 0.3377, 0.8254, 0.0008], ["Se", 0.3375, 0.8256, 0.1334], ["W", 0.8391, 0.493, 0.0676], ["Se", 0.5033, 0.1593, 0.0003], ["Se", 0.5037, 0.158, 0.1351], ["W", 0.0044, 0.8249, 0.0674], ["Se", 0.6692, 0.491, 0.0029], ["Se", 0.6712, 0.4919, 0.1346], ["W", 0.0045, 0.3266, 0.0669], ["Se", 0.6699, 0.9916, 0.0], ["Se", 0.6713, 0.9928, 0.1347], ["O", 0.9307, 0.7145, 0.4703], ["O", 0.0617, 0.1437, 0.4396], ["O", 0.5363, 0.349, 0.8281], ["O", 0.3214, 0.934, 0.6153], ["O", 0.3696, 0.1899, 0.2474], ["Y", 0.2007, 0.9384, 0.7792], ["Y", 0.4955, 0.8996, 0.5093], ["Y", 0.0392, 0.6173, 0.7243], ["Y", 0.9239, 0.889, 0.6555], ["Y", 0.4453, 0.399, 0.6954], ["Y", 0.1181, 0.7187, 0.3035], ["O", 0.2509, 0.4509, 0.4242], ["Y", 0.5372, 0.3079, 0.2953], ["O", 0.4609, 0.7938, 0.67], ["Y", 0.6655, 0.8268, 0.3971], ["O", 0.0338, 0.5281, 0.4752], ["O", 0.5161, 0.8458, 0.7826], ["Y", 0.8289, 0.2523, 0.6735], ["O", 0.79, 0.7295, 0.5933], ["O", 0.5175, 0.0627, 0.4591], ["O", 0.5331, 0.5248, 0.5002], ["Y", 0.1688, 0.3837, 0.6193], ["O", 0.6979, 0.1835, 0.8298], ["O", 0.297, 0.8404, 0.3692], ["O", 0.9235, 0.706, 0.6896], ["O", 0.2457, 0.7972, 0.7216], ["O", 0.2253, 0.1321, 0.7992], ["Y", 0.6837, 0.1864, 0.4044], ["Y", 0.1088, 0.7415, 0.5138], ["O", 0.4449, 0.2031, 0.6877], ["Y", 0.6404, 0.5187, 0.8807], ["O", 0.5071, 0.1223, 0.346], ["Y", 0.3524, 0.5487, 0.5071], ["O", 0.6551, 0.4778, 0.726], ["Y", 0.6076, 0.272, 0.7617], ["O", 0.1237, 0.9889, 0.6984], ["O", 0.9092, 0.1847, 0.7373], ["O", 0.1827, 0.0435, 0.3545], ["Y", 0.2614, 0.7124, 0.6197], ["O", 0.3781, 0.4859, 0.7582], ["Y", 0.3008, 0.6515, 0.3914], ["O", 0.0449, 0.2183, 0.3176], ["O", 0.697, 0.8026, 0.2714], ["O", 0.5513, 0.4957, 0.6203], ["Y", 0.8774, 0.5276, 0.4196], ["O", 0.9898, 0.0304, 0.234], ["Y", 0.7991, 0.7105, 0.765], ["Y", 0.2117, 0.2504, 0.372], ["O", 0.6936, 0.6853, 0.8366], ["O", 0.1272, 0.5629, 0.7949], ["O", 0.4671, 0.7362, 0.3371], ["Y", 0.7584, 0.5493, 0.6488], ["O", 0.2962, 0.7348, 0.5265], ["Y", 0.3227, 0.3411, 0.8261], ["O", 0.8945, 0.9339, 0.7509], ["O", 0.0351, 0.6177, 0.5859], ["O", 0.0439, 0.0394, 0.5789], ["O", 0.643, 0.6336, 0.3724], ["O", 0.0243, 0.8119, 0.2584], ["O", 0.0065, 0.733, 0.7942], ["O", 0.4789, 0.7449, 0.4525], ["O", 0.2231, 0.2675, 0.6707], ["Y", 0.535, 0.4367, 0.4164], ["Y", 0.5258, 0.6009, 0.2945], ["Y", 0.193, 0.1526, 0.5078], ["O", 0.9468, 0.52, 0.2649], ["O", 0.4269, 0.4744, 0.8969], ["Y", 0.9828, 0.3671, 0.3078], ["O", 0.7286, 0.3643, 0.6071], ["Y", 0.4373, 0.9767, 0.6923], ["Y", 0.8865, 0.4103, 0.5473], ["O", 0.114, 0.288, 0.8141], ["Y", 0.7161, 0.9511, 0.7292], ["O", 0.3595, 0.2139, 0.5619], ["O", 0.6726, 0.3772, 0.3835], ["O", 0.6432, 0.8837, 0.5564], ["Y", 0.5584, 0.3683, 0.5546], ["O", 0.8078, 0.8717, 0.4646], ["O", 0.9471, 0.4329, 0.8795], ["Y", 0.8438, 0.0257, 0.2946], ["O", 0.2664, 0.8521, 0.8536], ["Y", 0.7539, 0.6928, 0.5097], ["O", 0.356, 0.2391, 0.438], ["Y", 0.5811, 0.725, 0.6217], ["Y", 0.1752, 0.0284, 0.2654], ["Y", 0.8307, 0.7182, 0.3002], ["O", 0.4292, 0.0525, 0.7764], ["Y", 0.4817, 0.9644, 0.8375], ["Y", 0.2633, 0.0946, 0.6339], ["Y", 0.9632, 0.3392, 0.8024], ["O", 0.9498, 0.2864, 0.6005], ["O", 0.1609, 0.5567, 0.3257], ["O", 0.6463, 0.1065, 0.709], ["Y", 0.4808, 0.9327, 0.316], ["O", 0.8389, 0.2136, 0.4989], ["O", 0.6907, 0.749, 0.6956], ["O", 0.4198, 0.3904, 0.3375], ["O", 0.871, 0.8999, 0.3526], ["O", 0.7341, 0.454, 0.4958], ["O", 0.8584, 0.4038, 0.7343], ["O", 0.9657, 0.6995, 0.3633], ["O", 0.684, 0.0143, 0.3598], ["O", 0.3084, 0.8855, 0.2585], ["O", 0.1665, 0.5386, 0.6775], ["O", 0.6564, 0.5218, 0.269], ["O", 0.3561, 0.5799, 0.5944], ["O", 0.1787, 0.9534, 0.4743], ["Y", 0.8583, 0.0645, 0.5609], ["Y", 0.0725, 0.6609, 0.8609], ["Y", 0.9945, 0.9034, 0.418], ["O", 0.784, 0.1869, 0.267], ["O", 0.8108, 0.0086, 0.6457], ["Y", 0.0769, 0.1407, 0.7455], ["Y", 0.3381, 0.6553, 0.7475], ["O", 0.1747, 0.346, 0.5289], ["O", 0.873, 0.6358, 0.8964], ["O", 0.9035, 0.3441, 0.3886], ["Y", 0.3401, 0.0408, 0.4113], ["Y", 0.0313, 0.3211, 0.455], ["H", 0.8773, 0.5126, 0.2411], ["H", 0.3126, 0.8767, 0.22], ["H", 0.9435, 0.9473, 0.2137], ["H", 0.7776, 0.2056, 0.2296], ["H", 0.872, 0.7166, 0.8852], ["H", 0.7176, 0.2396, 0.8613], ["H", 0.4079, 0.5415, 0.9109], ["H", 0.9056, 0.3987, 0.9139]]}, "structure_after_r2scan": {"lattice_angstrom": [[11.424, 0.0, 0.0], [-5.712, 9.894, 0.0], [0.0, 0.0, 24.869]], "sites_fractional": [["W", 0.2085, 0.6583, 0.0708], ["Se", 0.873, 0.3235, 0.0043], ["Se", 0.8773, 0.3267, 0.1371], ["W", 0.3761, 0.9926, 0.0719], ["Se", 0.0435, 0.6589, 0.0033], ["Se", 0.0423, 0.6584, 0.1385], ["W", 0.2087, 0.1596, 0.0716], ["Se", 0.8749, 0.8247, 0.004], ["Se", 0.8754, 0.8248, 0.1383], ["W", 0.3758, 0.4913, 0.0709], ["Se", 0.0428, 0.1582, 0.0031], ["Se", 0.0426, 0.1628, 0.1373], ["W", 0.5438, 0.8255, 0.072], ["Se", 0.2106, 0.4932, 0.0029], ["Se", 0.2083, 0.4912, 0.1378], ["W", 0.5404, 0.3232, 0.0727], ["Se", 0.2092, 0.9923, 0.0044], ["Se", 0.2069, 0.9914, 0.138], ["W", 0.7085, 0.6582, 0.0718], ["Se", 0.3753, 0.3232, 0.0048], ["Se", 0.3748, 0.3257, 0.1396], ["W", 0.8765, 0.9927, 0.0712], ["Se", 0.5431, 0.6595, 0.0046], ["Se", 0.5415, 0.657, 0.1392], ["W", 0.7072, 0.1571, 0.0716], ["Se", 0.3773, 0.8265, 0.0045], ["Se", 0.3756, 0.8238, 0.1381], ["W", 0.8764, 0.4932, 0.0706], ["Se", 0.5412, 0.1581, 0.0045], ["Se", 0.5419, 0.1578, 0.14], ["W", 0.0414, 0.8237, 0.0709], ["Se", 0.7055, 0.4894, 0.0052], ["Se", 0.71, 0.4916, 0.1389], ["W", 0.0433, 0.3262, 0.0695], ["Se", 0.7088, 0.9916, 0.0043], ["Se", 0.7105, 0.9922, 0.1392], ["O", 0.8907, 0.7044, 0.4752], ["O", 0.0587, 0.1487, 0.4371], ["O", 0.5299, 0.3448, 0.8255], ["O", 0.3153, 0.9303, 0.6115], ["O", 0.3815, 0.1963, 0.2441], ["Y", 0.1844, 0.9303, 0.7755], ["Y", 0.4759, 0.8929, 0.5123], ["Y", 0.0227, 0.6084, 0.7218], ["Y", 0.9124, 0.8876, 0.6548], ["Y", 0.4376, 0.396, 0.6906], ["Y", 0.1099, 0.7311, 0.3076], ["O", 0.2452, 0.457, 0.422], ["Y", 0.5409, 0.3239, 0.2966], ["O", 0.4428, 0.7846, 0.6672], ["Y", 0.659, 0.8454, 0.3972], ["O", 0.0155, 0.5305, 0.4738], ["O", 0.5008, 0.8402, 0.778], ["Y", 0.8189, 0.2433, 0.6712], ["O", 0.7814, 0.7318, 0.5936], ["O", 0.4982, 0.0534, 0.4621], ["O", 0.5292, 0.5279, 0.4981], ["Y", 0.1545, 0.3751, 0.6165], ["O", 0.6814, 0.1719, 0.8268], ["O", 0.291, 0.8484, 0.3698], ["O", 0.9106, 0.7029, 0.6885], ["O", 0.2288, 0.7879, 0.7176], ["O", 0.215, 0.1269, 0.7969], ["Y", 0.6709, 0.2056, 0.4149], ["Y", 0.0831, 0.7329, 0.5133], ["O", 0.4348, 0.1995, 0.6854], ["Y", 0.632, 0.5073, 0.8808], ["O", 0.4978, 0.1352, 0.3512], ["Y", 0.3401, 0.5484, 0.5058], ["O", 0.6461, 0.4733, 0.7212], ["Y", 0.5974, 0.2668, 0.7568], ["O", 0.1158, 0.9859, 0.6957], ["O", 0.8974, 0.1764, 0.7353], ["O", 0.1798, 0.0519, 0.3526], ["Y", 0.2429, 0.7033, 0.6178], ["O", 0.3703, 0.4817, 0.7547], ["Y", 0.2968, 0.6599, 0.3895], ["O", 0.0298, 0.2343, 0.3241], ["O", 0.6985, 0.8168, 0.2699], ["O", 0.5446, 0.495, 0.6161], ["Y", 0.8607, 0.5335, 0.4187], ["O", 0.9995, 0.0444, 0.2395], ["Y", 0.783, 0.7007, 0.7622], ["Y", 0.2052, 0.2558, 0.3701], ["O", 0.6886, 0.6736, 0.8375], ["O", 0.1144, 0.5557, 0.7919], ["O", 0.464, 0.7522, 0.3354], ["Y", 0.7521, 0.5483, 0.643], ["O", 0.2755, 0.725, 0.5245], ["Y", 0.3159, 0.3366, 0.8226], ["O", 0.8849, 0.9284, 0.7482], ["O", 0.0155, 0.6103, 0.5857], ["O", 0.0337, 0.0428, 0.5768], ["O", 0.635, 0.6488, 0.3718], ["O", 0.0199, 0.8222, 0.2584], ["O", 0.9909, 0.7235, 0.7925], ["O", 0.4704, 0.747, 0.4523], ["O", 0.2132, 0.2628, 0.6683], ["Y", 0.5224, 0.4477, 0.4136], ["Y", 0.5244, 0.6177, 0.2938], ["Y", 0.1833, 0.1567, 0.5067], ["O", 0.9152, 0.5332, 0.2761], ["O", 0.4179, 0.4631, 0.8968], ["Y", 0.963, 0.3775, 0.3095], ["O", 0.7154, 0.362, 0.6016], ["Y", 0.4242, 0.9676, 0.6899], ["Y", 0.871, 0.3966, 0.543], ["O", 0.1089, 0.2887, 0.8095], ["Y", 0.7049, 0.9466, 0.7274], ["O", 0.3502, 0.2168, 0.5606], ["O", 0.6627, 0.3961, 0.3775], ["O", 0.6277, 0.8572, 0.5518], ["Y", 0.5502, 0.3637, 0.5477], ["O", 0.8066, 0.903, 0.4659], ["O", 0.9389, 0.4247, 0.8777], ["Y", 0.8424, 0.0394, 0.2962], ["O", 0.2531, 0.8439, 0.8503], ["Y", 0.7265, 0.7233, 0.5119], ["O", 0.3492, 0.2458, 0.4373], ["Y", 0.5643, 0.7151, 0.6225], ["Y", 0.1875, 0.0368, 0.2655], ["Y", 0.8269, 0.7305, 0.3018], ["O", 0.4128, 0.0449, 0.7722], ["Y", 0.4673, 0.959, 0.8328], ["Y", 0.2561, 0.0923, 0.6315], ["Y", 0.9516, 0.3318, 0.7998], ["O", 0.935, 0.2763, 0.5972], ["O", 0.1468, 0.5654, 0.3258], ["O", 0.6339, 0.1012, 0.7065], ["Y", 0.4804, 0.9533, 0.3181], ["O", 0.83, 0.2053, 0.4946], ["O", 0.6746, 0.7447, 0.6961], ["O", 0.4125, 0.401, 0.334], ["O", 0.8611, 0.9104, 0.3541], ["O", 0.7069, 0.3877, 0.4847], ["O", 0.8454, 0.3938, 0.7326], ["O", 0.9636, 0.7216, 0.3682], ["O", 0.6783, 0.0305, 0.3617], ["O", 0.301, 0.8984, 0.2606], ["O", 0.1487, 0.5274, 0.6752], ["O", 0.6541, 0.5367, 0.2679], ["O", 0.3403, 0.5719, 0.5932], ["O", 0.16, 0.9502, 0.4741], ["Y", 0.8481, 0.0596, 0.5565], ["Y", 0.0606, 0.6536, 0.8577], ["Y", 0.9811, 0.9076, 0.4198], ["O", 0.7728, 0.1926, 0.2662], ["O", 0.7932, 0.0022, 0.6424], ["Y", 0.0695, 0.1379, 0.7427], ["Y", 0.3216, 0.6459, 0.7448], ["O", 0.1606, 0.3464, 0.5252], ["O", 0.8672, 0.6276, 0.9002], ["O", 0.8865, 0.3526, 0.3894], ["Y", 0.3277, 0.0424, 0.413], ["Y", 0.0202, 0.32, 0.4491], ["H", 0.8405, 0.5258, 0.2551], ["H", 0.3067, 0.8896, 0.2222], ["H", 0.9577, 0.9523, 0.2262], ["H", 0.7655, 0.2076, 0.2285], ["H", 0.863, 0.7053, 0.8867], ["H", 0.6993, 0.2264, 0.8588], ["H", 0.399, 0.5316, 0.9091], ["H", 0.888, 0.3959, 0.9105]]}, "definitions": "The barrier for holes is the channel's valence edge less the insulator's, and that for electrons is the insulator's conduction edge less the channel's. By our own rule, the glass's valence edge passes over one filled level for every 20 anions, which in oxides usually puts it 0.2 to 0.7 eV under the highest, and with nitrogen can put it further. Its conduction edge passes over up to as many empty levels that are spread over fewer than ten atoms.", "run_times": ["r²SCAN and HSE06 on the channel in our DFT code, 2 runs (3 to 12 atoms): 24 to 45 s each on 16 vCPUs (AMD EPYC, Intel Xeon).", "melt, quench and vibrations of the glass with PET-MAD, 6 runs (100 atoms): 794 to 1,457 s each on 4 vCPUs (AMD EPYC, Intel Xeon).", "r²SCAN relaxation of the glass in our DFT code, 6 runs (100 atoms): 71 to 793 s each on 16 vCPUs (AMD EPYC, Intel Xeon).", "levels of the glass in our DFT code, once with HSE06 and twice with dielectric-dependent PBE0, 6 runs (100 atoms): 268 to 374 s each on 16 vCPUs (AMD EPYC, Intel Xeon).", "melt and quench of the film with PET-MAD, 16 runs (127 atoms): 957 to 2,877 s each on 4 vCPUs (AMD EPYC, Intel Xeon).", "relaxation of the sheet on the film with PET-MAD and D3, 16 runs (163 atoms): 288 to 677 s each on 4 vCPUs (AMD EPYC).", "r²SCAN+rVV10 relaxation of the stack in our DFT code, 16 runs (163 atoms): 70 to 214 s each on 16 vCPUs (AMD EPYC, Intel Xeon)."]}